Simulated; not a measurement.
{"formula": "W2TeSe3", "space_group": "P-6m2", "property": "effective masses", "method": {"name": "r²SCAN+rVV10 without spin–orbit coupling or phonons, as the bare bands' conductivity masses, averaged over each edge's carriers at 300 K", "program": "The DFT code and BoltzTraP2 26.3.1", "known_error": "In our tests against HSE06 with spin–orbit coupling, r²SCAN's mean masses were 8% off for the electrons of 12 semiconductors and 13% off for the holes of nine, which were mostly too light."}, "notes": ["A carrier's mass is the harmonic mean over directions.", "The distance to the next band is the least at one k-point, among the states within 0.1 eV of the edge.", "Spin–orbit coupling on its heavy atoms can change the masses markedly.", "Values are capped at 50 mₑ. A heavier mass is only rough, and the interpolation's noise can make it far too light.", "The remaining notes are on the crystal's structure and ground state.", "Without spin–orbit coupling, a narrow gap in r²SCAN+rVV10 of a compound of Sb, Te, Hg or Tl can be too wide as well as too narrow.", "With spin–orbit coupling a gap in r²SCAN+rVV10 is usually too narrow, so it needn't be nearer the real one than the gap without."], "values": {"electron_mass_mₑ": 0.5, "electron_masses_by_direction_mₑ": {"in the ab plane": 0.35, "along c": 4.0}, "electron_density_of_states_mass_mₑ": 2.3, "effective_density_of_conduction_states_at_300_K_per_cm3": 8.6e+19, "conduction_bottom_at": "K", "distance_to_the_next_conduction_band_eV": 0.0, "hole_mass_mₑ": 0.9, "hole_masses_by_direction_mₑ": {"in the ab plane": 0.6, "along c": "over 50"}, "hole_density_of_states_mass_mₑ": 2.0, "effective_density_of_valence_states_at_300_K_per_cm3": 7e+19, "valence_top_at": "K", "distance_to_the_next_valence_band_eV": 0.56}, "structure": {"cell": {"a": 3.355, "c": 26.867}, "sites": [["W", "1a", 0, 0, 0], ["W", "1b", 0, 0, 0.5], ["W", "2h", "1/3", "2/3", 0.2429], ["Te", "2h", "1/3", "2/3", 0.4302], ["Se", "2g", 0, 0, 0.1816], ["Se", "2g", 0, 0, 0.3042], ["Se", "2h", "1/3", "2/3", 0.0613]], "relaxed_in": "r²SCAN+rVV10", "starting_structure": "a calculated one from the Alexandria database"}, "ground_state": {"method": "r²SCAN+rVV10", "program": "dft", "energy_above_hull_meV_per_atom": 33, "magnetic_order": "none"}, "notes_on_the_results": {"notes": ["Three bands meet at the conduction bottom, to within 5 meV.", "Holes, whose edge lies at K: 0.60 mₑ in the ab plane and 4500 along c, with a harmonic mean of 0.90. Their density-of-states mass, with all bands and valleys, is 1.98 mₑ. At the edge's own wavevector, the next band lies 0.56 eV lower. Among the states within 0.1 eV of the edge, that vertical distance is no smaller."]}, "run_times": {"this_property": ["r²SCAN+rVV10 single point with band energies, 6 runs (12 atoms, 162 k-points): from 10 s (bands at 36 k-points) to 54 s (bands at 320 k-points) on 16 vCPUs, summing to 2.8 min.", "r²SCAN+rVV10 single point with band energies (12 atoms, 162 k-points, bands at 1 k-point): 18 s on 4 vCPUs (AMD EPYC).", "BoltzTraP2, band interpolation and Boltzmann transport (12 atoms, 8 bands, 348 irreducible k-points): 28 s on 4 vCPUs (AMD EPYC).", "Together these used 47 vCPU-minutes."]}}